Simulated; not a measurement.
{"formula": "ScTiGa", "space_group": "P4/nmm", "property": "electric field gradients and quadrupole couplings", "method": {"name": "r²SCAN", "program": "dft", "known_error": "In our tests on 74 crystals, none a known magnet or with a U, 83 quadrupole couplings lay typically 10% from the measured ones, but small ones can be far off, and in four salts with nearly degenerate d orbitals Fe's Mössbauer splittings were mostly 1.6 to 3 times too large."}, "notes": ["The gradients are for atoms at rest. Vzz is the tensor's principal value of largest size. A coupling is the size of eQVzz/h, for the isotope's tabulated quadrupole moment Q (Stone, IAEA, INDC(NDS)-0833, 2021).", "The gradients are those of the magnetic state, whose order, uneven filling of the orbitals or slight distortion can give a site a gradient or an asymmetry that the structure's symmetry forbids. Where it makes a site's atoms differ, the largest is given. An NQR line leaves out the hyperfine field of that order, which would split it.", "The remaining notes are on the crystal's structure and ground state.", "r²SCAN can give a metal moments that are too large, or that the real one lacks, and can choose the wrong order."], "caution": "Some of these results are doubtful; see the notes after them.", "structure": {"origin_choice": 2, "cell": {"a": 3.916, "c": 7.47}, "sites": [["Sc", "2c", 0.25, 0.25, 0.3463], ["Ti", "2a", 0.75, 0.25, 0], ["Ga", "2c", 0.25, 0.25, 0.7394]], "relaxed_in": "r²SCAN", "starting_structure": "a calculated one from the Alexandria database"}, "values": {"sites": {"Sc": {"Vzz_1e21_V_per_m2": -1.68, "asymmetry": 0.0, "isotope": "45Sc", "quadrupole_coupling_size_MHz": 8.95, "highest_NQR_line_MHz": 1.92}, "Ti": {"Vzz_1e21_V_per_m2": -2.0, "asymmetry": 0.0, "isotope": "49Ti", "quadrupole_coupling_size_MHz": 12.0, "highest_NQR_line_MHz": 2.56}, "Ga": {"Vzz_1e21_V_per_m2": -3.02, "asymmetry": 0.0, "Vzz_axis": "along c (towards a neighbouring Sc)", "isotope": "69Ga", "quadrupole_coupling_size_MHz": 12.5, "highest_NQR_line_MHz": 6.25}}}, "ground_state": {"method": "r²SCAN", "program": "dft", "energy_above_hull_meV_per_atom": 10, "magnetic_order": "ferromagnetic"}, "notes_on_the_results": {"notes": ["By Löwdin's projections, Ga's p orbital along the axis of Vzz holds 1.08 electrons, and the two across it 0.95 each on average. These counts move charge from anions to cations, so they compare only between sites with like neighbours, and to about 0.03 electron. In our tests an imbalance of under 0.2 electron followed the gradient poorly.", "At Sc and Ti, a coarser mesh of k-points may change the gradient by up to a quarter, or by 0.04 × 10²¹ V/m² where it is small."]}, "run_times": {"this_property": ["r²SCAN single point with electric field gradients, 2 runs (6 atoms, spin-polarised): 26 s (1,536 k-points) and 40 s (3,388 k-points) on 16 vCPUs (AMD EPYC).", "r²SCAN single point (6 atoms, 1,024 k-points, spin-polarised): 59 s on 4 vCPUs (AMD EPYC).", "Together these used 22 vCPU-minutes."]}}